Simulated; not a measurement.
{"material": "amorphous SiO₂/largely crystalline HfO₂ with an oxide layer of 75% Ce and 25% Tc", "family": "dipole layers between amorphous silica and largely crystalline hafnia", "design": {"dopant": "Ce", "codopant": "Tc", "share": 25}, "added_cations_1e14_per_cm2": {"Ce": 5.44, "Tc": 1.81}, "method": "Learned potentials made this structure. NEP89 quenched the two films, and PET-MAD relaxed them, and then, with every mass set to 25 u, melted the middle of the stack at 5000 K, held it at 3200 K for 4.5 ps, cooled it to 1400 K in 9 ps and then to 100 K, and relaxed it. r²SCAN at 500 eV (PAW, Γ point, dipole correction) then relaxed it for up to 12 steps, towards 0.12 eV/Å. Atoms tagged 0 stayed where the potentials put them, and those tagged 2 moved as one body. The undoped stacks' and crystalline oxides' values were calculated beforehand in the DFT code, with the same PAW files. A threshold shift is the vacuum step of a blank, which is the same stack with a layer of HfO₂, less this stack's. In trials with Tc alone, no chain of bonds joined the silica to the hafnia in 8 of 11 cells. The shift of such a cell is that of two separate faces with the oxide between them, and not of a bonded gate stack.", "check_against_measurements": "This method missed its check: for six elements, differences between mean shifts were 0.32 V off, where 0.25 was allowed and predicting no change gives 0.44. That supports a large change's direction, and not its size. The other quantities are unchecked. No measured shift was compared for Ce. No measured shift was compared for Tc.", "limits": "There is no silicon channel, gate metal or fixed charge, and the layer was put at the interface by hand. The potentials have no explicit long-range electrostatics. PET-MAD's energies favour large dipoles more than r²SCAN's do, so it probably exaggerates differences between layers. The slab's free faces can set its gap. The melt's height is fixed by an assumed volume for each oxide, which the added thickness mostly repeats.", "note": "This is one small glass. Its step scatters from glass to glass by 0.6 to 1.2 V, depending on the layer, so only the mean of many is a prediction. A state's shares are as the DFT code divides it among the atoms, and another division would give other shares.", "zero_of_the_shifts": "The blank only adds HfO₂ to HfO₂, which should shift nothing, yet its vacuum step lies 0.26 ± 0.05 V from that of the stack with no layer, for an unknown cause. So the zero of these shifts is unsure by about that much, and those from the blank were mostly more negative than the measured ones.", "threshold_shift_of_all_cells_V": {"mean": -0.52, "standard_error": 0.061, "cells": 114, "mean_from_the_stack_with_no_layer": -0.253}, "r2SCAN": {"vacuum_step_hafnia_less_silica_eV": -0.979, "slab_gap_eV": 1.66, "highest_filled_state_shares": {"O": 0.92, "Si": 0.01, "Hf": 0.02, "Tc": 0.0, "Ce": 0.05}, "lowest_empty_state_shares": {"O": 0.03, "Si": 0.0, "Hf": 0.0, "Tc": 0.01, "Ce": 0.96}, "threshold_shift_V": -0.843, "largest_force_left_eV_per_angstrom": 0.096, "dopants": {"Ce": {"effective_coordination_number": 5.35, "oxygen_bond_angstrom": 2.245, "share_of_its_oxygens_on_Si": 0.32, "share_of_its_oxygens_on_Hf": 0.44}, "Tc": {"effective_coordination_number": 3.96, "oxygen_bond_angstrom": 1.712, "share_of_its_oxygens_on_Si": 0.0, "share_of_its_oxygens_on_Hf": 0.38}}, "Si_O_Si_bridges": 44, "oxygens_on_one_Si": 8, "O_O_bonds": 0}, "structure_from_the_learned_potentials": {"cell_angstrom": [10.5, 10.5, 30.0], "elements": "O O Si O O O O O O Si Si Si Si O O Si O Si O O O Si Si O O Si O O Si O O O O Si O Si Si O O Si O O O O O O O O Si O O O Si O O O O Si Si Si Si O Si Si O O O O O Si O O Hf O O Hf O Hf Hf O O O Hf Hf O O Hf O Hf O Hf O O O Hf O Hf O O O O O Hf O O O O O O O O O O O O O O O O Hf O O Hf Hf O O O Hf O O Hf Hf O O O Hf O O Hf Hf O Hf Hf Hf O O O O Tc O Ce Tc O O Ce O O O Ce O O O Ce O O O Ce O O Ce O", "tags": "110010010100100011101110111010101001111001101001011001010110000100111010212121212121211122222212111112212222111211112111111211222211222212212122111111111111111111111111111", "positions_angstrom": [[1.002, 10.473, 14.721], [4.359, 8.275, 9.828], [0.344, 5.976, 6.112], [9.718, 9.804, 5.3], [4.636, 2.344, 10.258], [4.152, 6.838, 7.798], [7.251, 0.693, 5.184], [9.106, 4.488, 10.937], [0.529, 8.757, 7.419], [6.586, 10.19, 11.336], [0.458, 9.596, 8.791], [3.5, 6.407, 6.372], [5.398, 5.231, 11.643], [6.832, 5.11, 6.662], [0.654, 3.058, 7.843], [5.507, 4.121, 6.53], [6.734, 10.336, 9.711], [9.244, 8.692, 11.06], [7.804, 5.682, 9.012], [6.113, 8.684, 7.804], [1.487, 2.551, 10.408], [5.546, 3.479, 9.558], [8.162, 5.754, 10.6], [4.323, 5.068, 5.915], [0.091, 8.65, 11.992], [1.534, 9.308, 11.437], [7.058, 0.162, 16.943], [5.189, 3.599, 8.038], [0.504, 2.115, 9.169], [5.562, 2.706, 5.658], [5.042, 4.924, 10.113], [8.28, 10.356, 7.388], [5.958, 1.034, 12.049], [6.818, 10.139, 8.071], [4.544, 0.043, 5.268], [1.949, 2.794, 11.992], [8.644, 0.203, 16.435], [5.616, 8.986, 11.869], [9.568, 9.312, 9.607], [5.759, 1.071, 5.822], [3.595, 9.379, 7.419], [4.478, 6.542, 12.099], [7.069, 3.128, 10.035], [9.48, 6.137, 7.041], [6.912, 6.82, 17.188], [8.721, 3.647, 7.392], [3.735, 7.748, 5.41], [1.608, 9.084, 9.819], [0.486, 8.895, 5.785], [9.481, 2.177, 9.686], [8.816, 7.176, 10.898], [1.92, 6.02, 6.589], [4.563, 8.34, 8.223], [8.621, 2.13, 12.116], [1.916, 9.595, 5.34], [5.283, 3.773, 12.422], [0.292, 7.362, 5.215], [4.335, 8.088, 11.432], [4.861, 2.244, 11.866], [8.717, 0.44, 5.916], [3.476, 9.358, 5.79], [0.119, 4.393, 5.633], [10.071, 3.192, 6.627], [8.549, 2.951, 10.75], [9.642, 1.796, 5.915], [0.574, 0.648, 8.415], [2.888, 8.581, 12.011], [1.263, 0.317, 11.825], [3.366, 1.959, 12.449], [8.234, 5.179, 7.529], [8.131, 9.694, 11.793], [5.866, 0.78, 7.418], [6.639, 5.855, 23.289], [9.573, 9.351, 16.61], [4.89, 6.968, 22.998], [6.709, 7.062, 19.415], [6.638, 4.482, 24.761], [4.9, 4.561, 20.695], [1.392, 3.191, 24.389], [4.535, 0.672, 15.231], [3.141, 4.482, 24.76], [6.578, 0.372, 21.09], [8.39, 8.441, 24.385], [10.089, 1.375, 19.16], [1.393, 9.696, 22.802], [1.138, 8.139, 18.758], [8.221, 4.352, 20.709], [9.46, 1.374, 17.243], [3.139, 5.855, 23.286], [3.139, 9.732, 24.761], [10.14, 0.608, 23.285], [10.14, 4.484, 24.762], [3.14, 2.041, 24.816], [6.64, 7.291, 24.814], [1.424, 9.394, 20.6], [1.391, 4.446, 22.805], [2.856, 1.593, 19.245], [10.141, 5.334, 21.091], [4.913, 5.941, 19.222], [8.461, 8.11, 19.185], [10.138, 6.464, 17.197], [8.388, 4.446, 22.806], [8.39, 3.191, 24.388], [6.592, 8.348, 20.97], [10.14, 2.043, 24.813], [3.139, 7.29, 24.811], [4.89, 1.72, 22.998], [10.14, 7.294, 24.813], [8.333, 5.636, 19.213], [10.247, 8.208, 20.956], [3.208, 8.358, 20.385], [8.388, 9.696, 22.801], [8.373, 4.409, 16.318], [10.156, 0.315, 21.097], [8.799, 2.836, 19.621], [3.098, 0.366, 21.086], [8.389, 6.97, 22.997], [3.157, 5.596, 21.237], [6.655, 5.725, 21.168], [4.142, 3.946, 16.8], [1.334, 0.22, 19.034], [3.446, 3.266, 20.224], [10.096, 6.844, 19.438], [6.64, 0.605, 23.288], [3.259, 3.657, 14.999], [7.755, 6.533, 14.525], [10.139, 9.734, 24.754], [1.391, 8.441, 24.385], [4.89, 9.693, 22.804], [1.391, 1.722, 22.998], [8.393, 9.456, 20.731], [1.576, 4.386, 20.697], [4.891, 4.444, 22.803], [6.641, 2.041, 24.814], [6.64, 9.732, 24.76], [4.89, 8.439, 24.387], [2.979, 2.449, 17.426], [8.39, 1.722, 22.997], [3.14, 0.605, 23.289], [3.066, 6.945, 18.734], [1.39, 6.971, 22.996], [4.93, 9.621, 20.568], [10.139, 5.856, 23.289], [4.891, 3.19, 24.387], [3.3, 8.086, 17.132], [1.786, 7.202, 14.825], [0.223, 3.75, 17.533], [5.318, 5.363, 15.36], [6.435, 6.694, 15.545], [8.387, 0.248, 19.249], [9.962, 0.758, 13.218], [9.991, 4.851, 16.492], [6.445, 3.243, 20.584], [6.922, 5.739, 11.649], [2.447, 5.528, 14.065], [1.066, 2.633, 19.893], [5.636, 8.162, 15.138], [1.41, 5.729, 19.277], [4.819, 9.784, 16.866], [4.682, 0.571, 18.974], [2.254, 4.385, 12.22], [0.97, 2.405, 13.251], [2.623, 1.402, 15.074], [8.664, 0.574, 14.835], [0.298, 4.788, 14.964], [3.123, 5.464, 17.3], [6.777, 1.752, 18.91], [5.396, 8.575, 18.769], [5.738, 3.209, 17.829], [1.152, 8.853, 16.457], [2.638, 10.438, 16.722]]}, "structure_after_r2SCAN": {"cell_angstrom": [10.5, 10.5, 30.0], "elements": "O O Si O O O O O O Si Si Si Si O O Si O Si O O O Si Si O O Si O O Si O O O O Si O Si Si O O Si O O O O O O O O Si O O O Si O O O O Si Si Si Si O Si Si O O O O O Si O O Hf O O Hf O Hf Hf O O O Hf Hf O O Hf O Hf O Hf O O O Hf O Hf O O O O O Hf O O O O O O O O O O O O O O O O Hf O O Hf Hf O O O Hf O O Hf Hf O O O Hf O O Hf Hf O Hf Hf Hf O O O O Tc O Ce Tc O O Ce O O O Ce O O O Ce O O O Ce O O Ce O", "tags": "110010010100100011101110111010101001111001101001011001010110000100111010212121212121211122222212111112212222111211112111111211222211222212212122111111111111111111111111111", "positions_angstrom": [[0.948, 10.67, 14.579], [4.365, 8.284, 9.821], [0.344, 5.976, 6.112], [9.718, 9.804, 5.3], [4.686, 2.35, 10.25], [4.152, 6.838, 7.798], [7.251, 0.693, 5.184], [9.143, 4.521, 10.875], [0.529, 8.757, 7.419], [6.595, 10.203, 11.326], [0.458, 9.596, 8.791], [3.5, 6.407, 6.372], [5.43, 5.242, 11.629], [6.832, 5.11, 6.662], [0.654, 3.058, 7.843], [5.507, 4.121, 6.53], [6.734, 10.348, 9.704], [9.255, 8.714, 11.057], [7.808, 5.727, 8.996], [6.113, 8.684, 7.804], [1.552, 2.595, 10.32], [5.567, 3.498, 9.548], [8.19, 5.786, 10.576], [4.323, 5.068, 5.915], [0.106, 8.728, 11.98], [1.566, 9.33, 11.405], [7.053, 0.36, 16.692], [5.189, 3.599, 8.038], [0.526, 2.113, 9.154], [5.562, 2.706, 5.658], [5.054, 4.938, 10.106], [8.28, 10.356, 7.388], [5.958, 1.034, 12.042], [6.818, 10.139, 8.071], [4.544, 0.043, 5.268], [1.997, 2.934, 11.874], [8.633, 0.35, 16.18], [5.633, 8.992, 11.855], [9.567, 9.334, 9.602], [5.759, 1.071, 5.822], [3.595, 9.379, 7.419], [4.516, 6.563, 12.084], [7.108, 3.173, 9.952], [9.48, 6.137, 7.041], [6.945, 7.107, 16.843], [8.721, 3.647, 7.392], [3.735, 7.748, 5.41], [1.61, 9.052, 9.796], [0.486, 8.895, 5.785], [9.524, 2.157, 9.731], [8.866, 7.191, 10.898], [1.92, 6.02, 6.589], [4.563, 8.34, 8.223], [8.537, 2.219, 12.093], [1.916, 9.595, 5.34], [5.358, 3.784, 12.397], [0.292, 7.362, 5.215], [4.357, 8.1, 11.416], [4.9, 2.27, 11.858], [8.717, 0.44, 5.916], [3.476, 9.358, 5.79], [0.119, 4.393, 5.633], [10.071, 3.192, 6.627], [8.555, 2.996, 10.712], [9.642, 1.796, 5.915], [0.574, 0.648, 8.415], [2.896, 8.555, 11.991], [1.375, 0.354, 11.741], [3.374, 2.075, 12.396], [8.234, 5.179, 7.529], [8.135, 9.71, 11.77], [5.866, 0.78, 7.418], [6.674, 6.092, 22.919], [9.544, 9.502, 16.41], [4.925, 7.205, 22.628], [6.735, 7.298, 19.07], [6.672, 4.719, 24.391], [4.936, 4.79, 20.33], [1.426, 3.428, 24.019], [4.538, 0.908, 14.91], [3.176, 4.719, 24.39], [6.606, 0.618, 20.718], [8.425, 8.678, 24.015], [10.123, 1.604, 18.811], [1.427, 9.934, 22.432], [1.167, 8.346, 18.445], [8.25, 4.579, 20.342], [9.479, 1.566, 16.889], [3.174, 6.092, 22.916], [3.174, 9.969, 24.391], [10.175, 0.845, 22.915], [10.175, 4.722, 24.392], [3.175, 2.278, 24.446], [6.675, 7.528, 24.444], [1.448, 9.623, 20.249], [1.426, 4.683, 22.435], [2.89, 1.809, 18.891], [10.177, 5.566, 20.716], [4.949, 6.161, 18.845], [8.493, 8.314, 18.856], [10.155, 6.671, 16.857], [8.423, 4.683, 22.436], [8.425, 3.428, 24.018], [6.622, 8.582, 20.63], [10.175, 2.28, 24.443], [3.174, 7.528, 24.441], [4.925, 1.957, 22.628], [10.175, 7.531, 24.443], [8.356, 5.842, 18.837], [10.276, 8.432, 20.612], [3.241, 8.597, 20.037], [8.423, 9.933, 22.431], [8.347, 4.662, 15.929], [10.203, 0.552, 20.738], [8.827, 3.048, 19.283], [3.126, 0.61, 20.718], [8.424, 7.208, 22.627], [3.19, 5.836, 20.852], [6.684, 5.964, 20.797], [4.211, 4.198, 16.467], [1.355, 0.436, 18.67], [3.484, 3.502, 19.841], [10.121, 7.052, 19.091], [6.674, 0.842, 22.918], [3.282, 3.906, 14.698], [7.832, 6.882, 14.208], [10.174, 9.971, 24.384], [1.426, 8.678, 24.015], [4.924, 9.93, 22.434], [1.426, 1.96, 22.628], [8.436, 9.668, 20.376], [1.616, 4.606, 20.33], [4.926, 4.681, 22.433], [6.676, 2.278, 24.444], [6.675, 9.969, 24.39], [4.925, 8.676, 24.017], [3.03, 2.701, 17.079], [8.424, 1.959, 22.627], [3.174, 0.843, 22.919], [3.093, 7.149, 18.404], [1.424, 7.208, 22.626], [4.961, 9.852, 20.213], [10.174, 6.094, 22.919], [4.926, 3.427, 24.017], [3.318, 8.32, 16.831], [1.735, 7.436, 14.591], [0.205, 3.94, 17.132], [5.473, 5.513, 15.025], [6.484, 6.929, 15.204], [8.442, 0.458, 18.906], [9.978, 0.855, 13.045], [9.968, 5.076, 16.131], [6.481, 3.481, 20.239], [6.947, 5.767, 11.615], [2.428, 5.771, 13.832], [1.11, 2.857, 19.524], [5.556, 8.32, 14.797], [1.441, 5.918, 18.888], [4.836, 10.002, 16.53], [4.718, 0.801, 18.622], [2.309, 4.522, 12.025], [0.974, 2.549, 13.085], [2.609, 1.659, 14.854], [8.591, 0.604, 14.565], [0.28, 5.048, 14.6], [3.176, 5.723, 16.901], [6.798, 1.956, 18.603], [5.441, 8.818, 18.439], [5.774, 3.443, 17.507], [1.157, 9.094, 16.198], [2.7, 10.686, 16.469]]}, "run_times": ["melt and quench of 2 cells with the learned potential PET-MAD, 64 runs (171 atoms): 2,659 to 7,281 s each on 4 vCPUs (AMD EPYC, Intel Xeon).", "r²SCAN relaxation, 127 runs (171 atoms): 703 to 15,956 s each on 16 vCPUs (AMD EPYC, Intel Xeon).", "HSE06 single point, 4 runs (171 atoms): 905 to 3,491 s each on 16 vCPUs (AMD EPYC, Intel Xeon).", "r²SCAN relaxation, with no result as it passed its time limit: 21,604 s on 16 vCPUs (AMD EPYC)."]}